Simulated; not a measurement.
{"formula": "KCu2TiCl8", "space_group": "P-1", "property": "magnetic ground state among collinear orders", "method": {"name": "r²SCAN+U+rVV10 (U = 1.4 eV on Ti)", "program": "dft", "known_error": "On oxides and halides with a U in our tests, it told rightly whether a magnet has a net moment or is an antiferromagnet in 158 of 184, missed measured ordered moments by 0.3 μB on average, and gave an order to 10 of 11 that really have none. Its competing phases and elements may have used any of our builds. Put on one zero, their energies agreed within 0.13 meV per atom in nine of ten, but about one magnetic run in fifty ended in another state."}, "notes": ["The moments are spins alone, and a site's is that within a sphere whose radius is about 0.4 of its atom's shortest bond.", "A label such as Cl4 counts that element's sites, in the structure's order.", "r²SCAN binds monovalent Cu in halides too weakly against divalent Cu and the metal, by 0.3 to 0.5 eV for each Cu atom in our tests against measurement. So it makes the real CuCl, CuBr and CuI unstable, and halides with less Cu too stable."], "caution": "Some of these results are doubtful; see the notes after them.", "values": {"magnetic_order": "antiferromagnetic", "kind_of_order_is_decided_in_this_method": true, "net_moment_μB_per_formula_unit": 0.0, "site_moments_μB": {"Cu": [0.34, -0.34], "Cl4": [0.08, -0.08]}, "list_of_orders": [{"order": "the ground state's order (spins opposed in none of the Cu–Cu pairs at 3.03 Å, none at 5.20 Å, none at 5.98 Å and all at 6.42 Å)", "energy_meV_per_magnetic_atom": -4.2}, {"order": "spins opposed in none of the Cu–Cu pairs at 3.03 Å, none at 5.20 Å, all at 5.98 Å and all at 6.42 Å", "energy_meV_per_magnetic_atom": -4.1}, {"order": "spins opposed in none of the Cu–Cu pairs at 3.03 Å, all at 5.20 Å, all at 5.98 Å and all at 6.42 Å", "energy_meV_per_magnetic_atom": -3.8}, {"order": "parallel spins", "energy_meV_per_magnetic_atom": 0}, {"order": "spins opposed in all of the Cu–Cu pairs at 3.03 Å, none at 5.20 Å, none at 5.98 Å and none at 6.42 Å", "energy_meV_per_magnetic_atom": 51}]}, "structure": {"cell": {"a": 5.977, "b": 6.441, "c": 8.19, "alpha": 71.52, "beta": 80.58, "gamma": 83.16}, "sites": [["K", "1a", 0, 0, 0], ["Cu", "2i", 0.4794, 0.5208, 0.8138], ["Ti", "1g", 0, 0.5, 0.5], ["Cl", "2i", 0.0893, 0.5092, 0.7737], ["Cl", "2i", 0.1553, 0.8303, 0.3635], ["Cl", "2i", 0.3557, 0.3038, 0.4538], ["Cl", "2i", 0.5015, 0.7723, 0.9539]], "relaxed_in": "r²SCAN+U+rVV10 (U = 1.4 eV on Ti)", "starting_structure": "a calculated one from the Alexandria database"}, "ground_state": {"method": "r²SCAN+U+rVV10", "program": "dft", "energy_above_hull_meV_per_atom": 40}, "notes_on_the_results": {"notes": ["By their coarse meshes of k-points, the list's energies can be several meV off.", "Spins are parallel out to 6.03 Å, and opposed in all of the Cu–Cu pairs at 6.42 Å and in all at 6.44 Å. The spins form alternating (010) layers, 6.1 Å apart.", "This is the lowest state found from 11 collinear starts. The list's distances and energies, per Cu, are from rougher runs with fewer k-points, on the structure relaxed from parallel spins. With the full k-points, and relaxed only where that promised a gain, this state lies 4.2 meV per Cu below parallel spins. Relaxing this order promised next to no gain, so its structure is the one to which the parallel start relaxed. The list leaves out further states, from +24 up.", "The crystal has moments on Cu, which has no U, and in our tests on such compounds so narrow a gap in r²SCAN+U+rVV10 was typically a seventh of HSE06's."]}}